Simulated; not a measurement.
{"formula": "Mg5In6Sn", "space_group": "Immm", "property": "surface energy and work function", "of": {"face": "(0 0 1)", "termination": "MgIn2, with Mg at 0.17 Å beneath it as cut"}, "method": {"name": "r²SCAN on a slab", "program": "dft", "known_error": "In our r²SCAN tests, work functions were 0.2 eV too low on average and up to 0.7 (37 faces of 16 crystals), and five elements' mean surface energies within 21% of measurement; compounds' are untested."}, "notes": ["The surface stress is rough: in our test on one face of a metal, it went from 0.8 to 1.9 N/m with the mesh and the thickness.", "The cut breaks 19.5 Mg–In (3.16 to 3.19 Å), 9.7 In–In (3.17 Å) and 9.7 Mg–Mg (3.25 Å) bonds per nm², for the two new faces together.", "The slab is bare and stoichiometric. A learned potential (PET-OMat) chose its cut and starting positions, from which r²SCAN relaxed it. A reconstruction may have been missed, and no other thickness was tried.", "The values leave out spin–orbit coupling."], "structure": {"cell": {"a": 4.578, "b": 8.974, "c": 13.67}, "sites": [["Mg", "2a", 0, 0, 0], ["Mg", "4i", 0, 0, 0.3415], ["Mg", "4j", 0.5, 0, 0.1728], ["In", "4h", 0, 0.266, 0.5], ["In", "8l", 0, 0.2419, 0.17], ["Sn", "2d", 0.5, 0, 0.5]], "relaxed_in": "r²SCAN", "starting_structure": "a calculated one from the Alexandria database", "slab": {"atoms": 24, "thickness_A": 13.7, "surface_cell": {"a": 4.58, "b": 8.97, "gamma": 90.0}}}, "values": {"surface_energy_J_per_m2": 0.6, "work_function_eV": 3.96, "tensile_surface_stress_averaged_over_directions_N_per_m": 1.6, "outer_atoms_move_out_from_slab_middle_A": {"In": 0.1, "Mg": -0.09}}, "ground_state": {"method": "r²SCAN", "program": "dft", "energy_above_hull_meV_per_atom": 51, "magnetic_order": "none"}, "notes_on_the_results": {"notes": ["Another cut of this face gives 0.56 J/m², as the mean of its two sides."]}, "run_times": {"this_property": ["The learned potential PET-OMat, first guess at the structure, which DFT may not use (12 atoms): 9 s on 4 vCPUs (AMD EPYC).", "The learned potential PET-OMat, screening and relaxations of candidate slabs, 3 runs (at most 112 atoms): from 37 s (1 face) to 5.6 min (14 faces) on 16 vCPUs, summing to 7.5 min.", "r²SCAN relaxation in a fixed cell, 5 runs (cell with vacuum): from 36 s to 2.6 min (both of those: 24 atoms, 40 k-points, 4 steps) on 16 vCPUs, summing to 7.8 min.", "r²SCAN single point, 9 runs: from 39 s (24 atoms, 84 k-points, cell with vacuum) to 3.2 min (48 atoms, 42 k-points, cell with vacuum) on 16 vCPUs, summing to 12 min.", "Together these used 7.4 vCPU-hours.", "These runs were for 5 cuts of its faces together."]}}